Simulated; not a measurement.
{"formula": "Al2O3", "space_group": "R3m", "property": "spin–orbit splittings at the band edges", "method": {"name": "r²SCAN with spin–orbit coupling", "program": "dft", "known_error": "In our tests on 11 semiconductors with no atom heavier than tellurium, r²SCAN's split-off energies were typically 5% under the measured ones (in Carrier and Wei, arXiv:cond-mat/0403409), while its gaps are usually too narrow, and its spin splittings have had only one test against measurement (Sakano et al., arXiv:1205.3005)."}, "notes": ["The bands, and so the gap, were made self-consistent with spin–orbit coupling, with no atom moved.", "The remaining notes are on the crystal's structure and ground state.", "The gap in r²SCAN is typically 20 to 30% too narrow, by our tests."], "structure": {"cell": {"a": 3.003, "c": 17.34}, "sites": [["Al", "3a", 0, 0, 0], ["Al", "3a", 0, 0, 0.5003], ["O", "3a", 0, 0, 0.1112], ["O", "3a", 0, 0, 0.6653], ["O", "3a", 0, 0, 0.8869]], "relaxed_in": "r²SCAN", "starting_structure": "a calculated one from the Alexandria database"}, "values": {"r²SCAN_gap_without_the_coupling_eV": 5.06, "r²SCAN_gap_with_the_coupling_eV": 5.06, "valence_top_at": "Γ", "conduction_bottom_at": "Γ", "valence_spin_splitting_meV": 0, "valence_spin_splitting_coefficient_α_eV_Å": "under 0.05", "conduction_spin_splitting_meV": 0, "conduction_spin_splitting_coefficient_α_eV_Å": "under 0.05"}, "measured": ["Measured on Al2O3 (phase not stated): band gap 8.8 eV (direct).", "Measured on Al2O3 (sapphire, R-3c): band gap 9.0 eV.", "Measured on Al2O3 (phase not stated): band gap 9.0 eV (approximate)."], "ground_state": {"method": "r²SCAN", "program": "dft", "energy_above_hull_meV_per_atom": 107, "magnetic_order": "none"}, "notes_on_the_results": {"notes": ["Without the coupling, neither edge is a threefold level that lies clear of the other bands, so no split-off energy is given.", "Spins at the valence edge: the band's two branches lie within 1 meV of each other. Near Γ they have no splitting that is linear in k, or one with a coefficient under 0.05 eV Å.", "Spins at the conduction edge: the band's two branches lie within 1 meV of each other. Near Γ they have no splitting that is linear in k, or one with a coefficient under 0.05 eV Å.", "The remaining notes are on the crystal's structure and ground state.", "The crystal lies 107 meV per atom above another structure of this formula, a measured one (COD 2300448) in space group R-3c."]}, "run_times": {"this_property": ["r²SCAN+SOC single point with band energies (5 atoms, 256 k-points, with a search for the band edges over many further k-points): 15 s on 4 vCPUs (Intel Xeon)."]}}